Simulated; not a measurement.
{"material": "amorphous SiO₂/largely crystalline HfO₂ with an oxide layer of 50% La and 50% Sc", "family": "dipole layers between amorphous silica and largely crystalline hafnia", "design": {"dopant": "La", "codopant": "Sc", "share": 50}, "added_cations_1e14_per_cm2": {"La": 3.63, "Sc": 3.63}, "method": "Learned potentials made this structure. NEP89 quenched the two films, and PET-MAD relaxed them, and then, with every mass set to 25 u, melted the middle of the stack at 5000 K, held it at 3200 K for 4.5 ps, cooled it to 1400 K in 9 ps and then to 100 K, and relaxed it. r²SCAN at 500 eV (PAW, Γ point, dipole correction) then relaxed it for up to 12 steps, towards 0.12 eV/Å. Atoms tagged 0 stayed where the potentials put them, and those tagged 2 moved as one body. The undoped stacks' and crystalline oxides' values were calculated beforehand in the DFT code, with the same PAW files. A threshold shift is the vacuum step of a blank, which is the same stack with a layer of HfO₂, less this stack's.", "check_against_measurements": "This method missed its check: for six elements, differences between mean shifts were 0.32 V off, where 0.25 was allowed and predicting no change gives 0.44. That supports a large change's direction, and not its size. The other quantities are unchecked. Measured with Sc alone, in other stacks: −0.05 V for a whole film of its oxide, with fixed charge taken out (Adachi et al., ECS Transactions 11(4), 157, 2007).", "limits": "There is no silicon channel, gate metal or fixed charge, and the layer was put at the interface by hand. The potentials have no explicit long-range electrostatics. PET-MAD's energies favour large dipoles more than r²SCAN's do, so it probably exaggerates differences between layers. The slab's free faces can set its gap. The melt's height is fixed by an assumed volume for each oxide, which the added thickness mostly repeats.", "note": "This is one small glass. Its step scatters from glass to glass by 0.6 to 1.2 V, depending on the layer, so only the mean of many is a prediction. A state's shares are as the DFT code divides it among the atoms, and another division would give other shares.", "zero_of_the_shifts": "The blank only adds HfO₂ to HfO₂, which should shift nothing, yet its vacuum step lies 0.26 ± 0.05 V from that of the stack with no layer, for an unknown cause. So the zero of these shifts is unsure by about that much, and those from the blank were mostly more negative than the measured ones.", "threshold_shift_of_all_cells_V": {"mean": -0.437, "standard_error": 0.065, "cells": 128, "mean_from_the_stack_with_no_layer": -0.172}, "r2SCAN": {"vacuum_step_hafnia_less_silica_eV": -0.935, "slab_gap_eV": 4.274, "highest_filled_state_shares": {"Si": 0.02, "O": 0.95, "Hf": 0.01, "La": 0.02, "Sc": 0.0}, "lowest_empty_state_shares": {"Si": 0.0, "O": 0.4, "Hf": 0.55, "La": 0.03, "Sc": 0.01}, "threshold_shift_V": -0.931, "largest_force_left_eV_per_angstrom": 0.081, "dopants": {"La": {"effective_coordination_number": 5.9, "oxygen_bond_angstrom": 2.466, "share_of_its_oxygens_on_Si": 0.68, "share_of_its_oxygens_on_Hf": 0.4}, "Sc": {"effective_coordination_number": 4.76, "oxygen_bond_angstrom": 2.07, "share_of_its_oxygens_on_Si": 0.59, "share_of_its_oxygens_on_Hf": 0.41}}, "Si_O_Si_bridges": 38, "oxygens_on_one_Si": 19, "O_O_bonds": 0}, "structure_from_the_learned_potentials": {"cell_angstrom": [10.5, 10.5, 29.0], "elements": "Si O O O O Si O Si O O O O O O O O Si O O O O Si Si O Si Si Si Si O O O O O O O O O Si O O O Si Si O O O Si O Si Si Si Si O O Si O O O O O O O Si Si O O Si Si O Si O O O O O O O Hf O O O O O O Hf Hf Hf Hf Hf Hf Hf O O Hf Hf Hf Hf Hf Hf Hf Hf Hf Hf O O O O O Hf O O O Hf O O Hf O O O O O O O O O O O O O Hf O O Hf O O O O O Hf O O O O O La O O La O O O O Sc La Sc O La O O O O Sc Sc O", "tags": "00000110011001011111111110001000100000011011111001110100100101001111111022111212111212111222212111111221221221112122111222122212221122221112211211111111111111111111", "positions_angstrom": [[9.438, 1.567, 7.276], [3.667, 6.087, 7.435], [10.252, 8.343, 5.655], [7.912, 2.169, 7.428], [0.241, 3.894, 8.557], [2.21, 9.094, 13.555], [6.418, 2.965, 11.322], [0.986, 3.529, 7.183], [6.335, 0.138, 7.19], [6.875, 6.665, 14.332], [5.299, 8.469, 11.426], [3.45, 8.221, 8.958], [4.907, 9.695, 5.298], [1.38, 5.622, 15.625], [9.073, 8.654, 8.154], [9.676, 7.433, 16.311], [10.008, 9.062, 11.832], [3.342, 3.116, 14.14], [1.259, 5.525, 10.411], [5.379, 0.552, 11.45], [1.705, 9.983, 14.864], [6.158, 7.358, 10.643], [7.488, 3.02, 12.504], [8.739, 9.007, 12.802], [0.161, 5.284, 9.368], [6.342, 1.71, 7.545], [2.511, 9.424, 8.368], [1.383, 8.343, 5.858], [0.934, 8.873, 12.577], [2.467, 2.821, 7.306], [5.47, 8.047, 7.238], [5.261, 2.635, 6.729], [6.858, 6.332, 11.666], [9.355, 0.16, 6.495], [1.267, 4.969, 6.509], [10.402, 2.577, 6.42], [9.43, 6.233, 8.895], [3.481, 10.419, 5.71], [10.253, 1.352, 8.669], [1.758, 10.34, 9.485], [5.281, 6.56, 9.512], [2.72, 5.62, 6.188], [3.945, 3.257, 15.638], [8.979, 3.129, 11.811], [5.881, 1.764, 9.096], [5.869, 9.602, 13.775], [10.49, 6.013, 16.368], [7.583, 8.795, 5.91], [6.082, 9.27, 6.375], [5.331, 1.963, 10.617], [5.014, 9.779, 12.384], [8.933, 7.712, 9.431], [2.229, 6.995, 5.425], [2.946, 7.786, 14.147], [9.071, 9.065, 6.566], [2.196, 9.582, 5.14], [7.392, 1.852, 13.582], [1.453, 8.596, 7.464], [3.56, 4.339, 5.522], [7.401, 7.96, 9.814], [3.37, 10.364, 7.35], [9.989, 10.413, 10.913], [4.518, 7.212, 8.247], [3.714, 2.834, 6.209], [0.835, 2.031, 10.965], [7.148, 4.382, 13.389], [10.475, 2.625, 12.245], [6.289, 5.78, 13.08], [0.839, 3.836, 12.862], [0.495, 0.767, 9.983], [3.914, 2.681, 10.696], [3.457, 1.497, 5.279], [0.266, 9.84, 21.834], [3.77, 2.067, 22.042], [4.726, 5.549, 12.987], [0.307, 3.249, 18.206], [5.27, 2.468, 16.256], [7.269, 0.594, 23.423], [5.658, 3.432, 20.167], [7.265, 9.84, 21.836], [3.808, 3.407, 18.47], [5.512, 5.972, 19.841], [1.951, 3.43, 20.177], [5.517, 7.001, 23.854], [7.245, 4.821, 19.711], [3.768, 0.593, 23.421], [8.932, 2.173, 18.231], [7.269, 10.093, 19.686], [2.039, 7.474, 18.59], [2.017, 8.432, 22.318], [9.018, 3.185, 22.338], [9.016, 4.559, 23.807], [2.019, 1.744, 23.858], [8.891, 7.46, 18.471], [5.518, 8.431, 22.318], [0.333, 10.128, 19.696], [2.101, 2.159, 18.432], [5.514, 2.171, 18.426], [5.475, 7.459, 18.362], [3.733, 4.889, 19.757], [3.821, 10.159, 19.796], [7.267, 5.851, 23.433], [3.767, 5.851, 23.432], [5.554, 8.706, 20.145], [9.017, 7.0, 23.853], [5.516, 9.805, 23.785], [8.888, 9.719, 15.458], [2.015, 4.559, 23.807], [5.518, 3.183, 22.339], [2.03, 8.078, 16.638], [3.848, 0.862, 18.046], [0.676, 0.567, 17.763], [0.267, 5.85, 23.431], [0.324, 6.038, 18.019], [3.765, 4.591, 21.853], [0.268, 0.594, 23.421], [9.131, 0.724, 19.684], [5.53, 0.757, 19.972], [0.157, 8.619, 18.345], [0.266, 4.592, 21.852], [5.517, 4.559, 23.807], [7.268, 4.593, 21.852], [2.004, 8.731, 20.195], [0.268, 2.069, 22.043], [9.02, 9.804, 23.786], [2.016, 7.0, 23.852], [4.988, 7.778, 16.353], [3.768, 7.315, 22.036], [0.266, 7.314, 22.035], [9.018, 8.43, 22.318], [7.2, 0.971, 18.106], [8.984, 3.441, 20.094], [2.019, 3.183, 22.338], [9.018, 1.743, 23.86], [7.267, 7.314, 22.035], [7.269, 2.069, 22.044], [9.002, 5.972, 19.835], [7.277, 3.513, 18.091], [0.253, 4.689, 19.715], [5.52, 1.744, 23.86], [2.018, 9.806, 23.786], [1.933, 5.939, 19.979], [8.938, 8.704, 20.167], [3.763, 9.839, 21.833], [0.739, 3.259, 15.183], [7.247, 8.68, 18.198], [3.647, 6.25, 18.12], [7.024, 4.648, 15.953], [2.051, 0.762, 19.961], [10.316, 1.613, 13.524], [7.213, 6.158, 17.926], [2.581, 2.672, 16.448], [7.566, 8.596, 14.31], [3.89, 9.772, 16.084], [3.332, 6.568, 15.696], [9.436, 4.852, 15.975], [3.056, 4.256, 12.023], [3.422, 9.912, 12.79], [3.782, 8.793, 18.352], [9.908, 7.91, 10.684], [9.147, 2.149, 16.214], [8.769, 1.014, 14.656], [0.312, 9.33, 16.332], [4.429, 4.822, 15.828]]}, "structure_after_r2SCAN": {"cell_angstrom": [10.5, 10.5, 29.0], "elements": "Si O O O O Si O Si O O O O O O O O Si O O O O Si Si O Si Si Si Si O O O O O O O O O Si O O O Si Si O O O Si O Si Si Si Si O O Si O O O O O O O Si Si O O Si Si O Si O O O O O O O Hf O O O O O O Hf Hf Hf Hf Hf Hf Hf O O Hf Hf Hf Hf Hf Hf Hf Hf Hf Hf O O O O O Hf O O O Hf O O Hf O O O O O O O O O O O O O Hf O O Hf O O O O O Hf O O O O O La O O La O O O O Sc La Sc O La O O O O Sc Sc O", "tags": "00000110011001011111111110001000100000011011111001110100100101001111111022111212111212111222212111111221221221112122111222122212221122221112211211111111111111111111", "positions_angstrom": [[9.438, 1.567, 7.276], [3.667, 6.087, 7.435], [10.252, 8.343, 5.655], [7.912, 2.169, 7.428], [0.241, 3.894, 8.557], [2.375, 9.104, 13.409], [6.485, 2.984, 11.181], [0.986, 3.529, 7.183], [6.335, 0.138, 7.19], [7.032, 6.595, 14.245], [5.386, 8.438, 11.446], [3.45, 8.221, 8.958], [4.907, 9.695, 5.298], [1.546, 5.588, 15.407], [9.073, 8.654, 8.154], [9.822, 7.429, 16.002], [10.15, 9.059, 11.785], [3.523, 3.081, 13.943], [1.316, 5.554, 10.339], [5.577, 0.527, 11.428], [1.824, 9.968, 14.701], [6.21, 7.34, 10.617], [7.56, 3.003, 12.353], [8.989, 8.968, 12.879], [0.175, 5.296, 9.349], [6.342, 1.71, 7.545], [2.511, 9.424, 8.368], [1.383, 8.343, 5.858], [1.166, 8.916, 12.351], [2.467, 2.821, 7.306], [5.47, 8.047, 7.238], [5.261, 2.635, 6.729], [6.955, 6.287, 11.573], [9.355, 0.16, 6.495], [1.267, 4.969, 6.509], [10.402, 2.577, 6.42], [9.43, 6.233, 8.895], [3.481, 10.419, 5.71], [10.253, 1.352, 8.669], [1.773, 10.337, 9.479], [5.303, 6.559, 9.499], [2.72, 5.62, 6.188], [4.097, 3.202, 15.449], [9.051, 3.128, 11.675], [5.866, 1.721, 9.07], [6.132, 9.57, 13.754], [10.641, 6.014, 16.098], [7.583, 8.795, 5.91], [6.082, 9.27, 6.375], [5.39, 1.923, 10.6], [5.236, 9.773, 12.39], [8.956, 7.717, 9.428], [2.229, 6.995, 5.425], [3.083, 7.767, 13.949], [9.071, 9.065, 6.566], [2.196, 9.582, 5.14], [7.44, 1.824, 13.411], [1.453, 8.596, 7.464], [3.56, 4.339, 5.522], [7.428, 7.988, 9.798], [3.37, 10.364, 7.35], [10.008, 10.415, 10.89], [4.518, 7.212, 8.247], [3.714, 2.834, 6.209], [0.904, 2.028, 10.908], [7.224, 4.344, 13.252], [10.532, 2.631, 12.158], [6.386, 5.76, 12.996], [0.892, 3.84, 12.778], [0.517, 0.766, 9.96], [3.958, 2.593, 10.712], [3.457, 1.497, 5.279], [0.404, 9.813, 21.586], [3.908, 2.039, 21.794], [4.813, 5.587, 12.924], [0.444, 3.232, 17.938], [5.405, 2.373, 16.047], [7.407, 0.567, 23.175], [5.792, 3.4, 19.938], [7.403, 9.813, 21.588], [3.951, 3.352, 18.258], [5.648, 5.932, 19.607], [2.08, 3.398, 19.931], [5.655, 6.974, 23.606], [7.379, 4.787, 19.479], [3.906, 0.566, 23.173], [9.069, 2.122, 18.033], [7.404, 10.037, 19.441], [2.193, 7.441, 18.336], [2.155, 8.404, 22.07], [9.156, 3.158, 22.09], [9.154, 4.532, 23.56], [2.157, 1.717, 23.61], [9.042, 7.407, 18.237], [5.656, 8.404, 22.07], [0.467, 10.088, 19.463], [2.236, 2.124, 18.215], [5.649, 2.113, 18.217], [5.624, 7.405, 18.124], [3.868, 4.853, 19.512], [3.952, 10.109, 19.549], [7.405, 5.824, 23.185], [3.905, 5.824, 23.184], [5.7, 8.663, 19.9], [9.155, 6.973, 23.606], [5.654, 9.778, 23.537], [9.001, 9.764, 15.462], [2.153, 4.532, 23.559], [5.657, 3.156, 22.091], [2.183, 8.027, 16.404], [3.971, 0.809, 17.818], [0.745, 0.574, 17.536], [0.405, 5.823, 23.183], [0.419, 6.035, 17.758], [3.904, 4.564, 21.605], [0.406, 0.567, 23.174], [9.262, 0.674, 19.478], [5.662, 0.71, 19.744], [0.3, 8.585, 18.112], [0.404, 4.565, 21.604], [5.655, 4.532, 23.559], [7.406, 4.566, 21.604], [2.148, 8.696, 19.948], [0.406, 2.042, 21.795], [9.158, 9.776, 23.538], [2.154, 6.973, 23.604], [5.145, 7.73, 16.124], [3.906, 7.287, 21.789], [0.404, 7.287, 21.787], [9.156, 8.403, 22.071], [7.342, 0.915, 17.886], [9.132, 3.396, 19.848], [2.157, 3.156, 22.09], [9.156, 1.716, 23.612], [7.405, 7.287, 21.788], [7.408, 2.042, 21.796], [9.151, 5.933, 19.611], [7.404, 3.444, 17.902], [0.389, 4.667, 19.458], [5.658, 1.716, 23.613], [2.157, 9.779, 23.539], [2.054, 5.902, 19.722], [9.074, 8.653, 19.918], [3.901, 9.812, 21.586], [0.817, 3.203, 15.077], [7.389, 8.629, 17.945], [3.789, 6.201, 17.885], [7.22, 4.486, 15.754], [2.179, 0.723, 19.724], [10.35, 1.602, 13.416], [7.371, 6.1, 17.706], [2.727, 2.622, 16.241], [7.804, 8.482, 14.366], [4.079, 9.727, 15.83], [3.505, 6.505, 15.461], [9.589, 4.854, 15.715], [3.122, 4.258, 11.935], [3.667, 9.977, 12.855], [3.933, 8.733, 18.12], [9.957, 7.905, 10.658], [9.134, 2.222, 15.994], [8.786, 0.977, 14.505], [0.447, 9.327, 16.138], [4.599, 4.748, 15.683]]}, "run_times": ["melt and quench of 2 cells with the learned potential PET-MAD, 64 runs (164 atoms): 2,180 to 5,998 s each on 4 vCPUs (AMD EPYC, Intel Xeon).", "r²SCAN relaxation, 128 runs (164 atoms): 141 to 934 s each on 16 vCPUs (AMD EPYC, Intel Xeon).", "HSE06 single point, 4 runs (164 atoms): 595 to 769 s each on 16 vCPUs (AMD EPYC, Intel Xeon)."]}